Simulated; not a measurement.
{"property": "charge levels of a point defect", "host": "diamond", "formula": "C", "space_group": "Fd-3m", "defect": "O on a site of C", "symbol": "O_C", "method": "The defects' values and the gaps are calculated by DFT, and not measured. The main ones are the hybrid HSE06's, with r²SCAN's beside them where those were obtained. The program is the DFT code, a plane-wave PAW code, at 420 eV, with one mean-value k-point in each supercell. In every functional the cell is held at r²SCAN's lattice, and the host's sites and the distances between them are r²SCAN's. At each charge r²SCAN relaxed many starts in the small cell (sites, bonds made or broken, spins and random moves), and the best of those in the main cell. HSE06 then relaxed the best few at the charges that might be stable, with further starts where a carrier might settle on one atom. In the main cell the lowest states' energies add r²SCAN's change from that k-point to a 2×2×2 mesh. Charged cells have Kumagai and Oba's correction (Phys. Rev. B 89, 195205), by our own code, with the static permittivity. Band edges are the perfect crystal's in the same functional, a hybrid's from a coarse mesh plus r²SCAN's change to a fine one, and they aren't shifted to the measured gap. As a check of the size, r²SCAN's lowest structures were relaxed again in the large cell. There is no spin–orbit coupling, dispersion term or vibrational energy. Each run's spin is collinear and fixed. Open shells with no net spin were tried only on dangling bonds in a covalent crystal, or where some moments had turned over by themselves. Holes on separate anions were mostly tried only with parallel spins, so their net spin is undecided.", "known_error": "Against 60 measured levels of pairs, most of them in Si and none a deep one in an oxide, this method's HSE06 missed by 0.09 eV on average and by at most 0.42, so close levels or spins may be in the wrong order, and 14 of the 60 came out metastable or at or beyond a band's edge. Against 18 measured binding energies HSE06 missed by 0.21 eV on average and by at most 0.74, nearly always binding too strongly. Other functionals' values weren't checked against measurements. Levels in wide-gap oxides and nitrides are probably less sure, since they move with the share of exact exchange. The large cell moved about 95% of r²SCAN's levels and bindings by 0.09 eV or less, though it tends to move a layered host's further. Searching 61 defects again, with three times the random moves, found a lower state in HSE06 for 5 of them, by 0.2 to 0.5 eV, and at 7 of 183 stable charges.", "definitions": "Each charge has the lowest sites, shape and spin that were found for it, so a level may join states on unlike sites. Levels are thermodynamic. Stable charges, structures and unlabelled values are HSE06's. A level at or just beyond an edge is of a localised state, and may lie inside the real gap, above all where HSE06's is too narrow. Another functional's values are for the same charges, from its own valence band, and may lie outside its own gap. They're left out where no such state was obtained in it, or its lowest isn't counted. A state isn't counted if a carrier has over 30% of its weight spread on the far half of the atoms, so shallow, hydrogen-like levels are missing, and such a donor or acceptor shows as charged across the gap. Nor is one in which the host breaks down at an extreme charge, by joining its anions with more holes than the parts bring or by further atoms leaving their sites, though most that have a milder charge's shape do count, as do most pairs with v_O at +2. Such states weren't searched in full. A state's energy is its cell's less the perfect cell's, with its electrons exchanged at the valence band's top and no reservoir for its atoms. Its nearest atoms are in Å from its middle. An atom's moment is the spin in its share of the cell, which can be a neighbour's dangling bond's. A small v is a vacancy.", "notes_with_values_in_HSE06_unless_they_name_another_method": ["Some of these results are doubtful; see the notes after them."], "band_gap_eV": {"HSE06": 5.3, "r2SCAN": 4.36}, "stable_charges_in_HSE06": [2, 1, 0, -1, -2], "charge_transition_levels": [{"transition": "(+2/+1)", "above_valence_band_eV": {"HSE06": 0.33, "r2SCAN": -0.09, "r2SCAN_in_the_large_cell": -0.11}, "below_conduction_band_in_HSE06_eV": 4.97}, {"transition": "(+1/0)", "above_valence_band_eV": {"HSE06": 2.07, "r2SCAN": 1.52, "r2SCAN_in_the_large_cell": 1.51}, "below_conduction_band_in_HSE06_eV": 3.23}, {"transition": "(0/-1)", "above_valence_band_eV": {"HSE06": 4.11, "r2SCAN": 3.53, "r2SCAN_in_the_large_cell": 3.51}, "below_conduction_band_in_HSE06_eV": 1.19}, {"transition": "(-1/-2)", "above_valence_band_eV": {"HSE06": 5.18, "r2SCAN": 4.61, "r2SCAN_in_the_large_cell": 4.56}, "below_conduction_band_in_HSE06_eV": 0.12}], "states": [{"method": "HSE06, with r²SCAN's change to the finer mesh in its energy", "charge": 2, "stable_for_fermi_levels_eV": [0.0, 0.33], "net_spin_μB": 0, "structure": "One O lies on a 4-fold site of C, with 4 C at 1.66 Å.", "energy_eV": {"HSE06": -310.774}, "of_which_Kumagai_Oba_correction_eV": 1.217, "nearest_atoms": ["O 0.00 0.00 0.00", "C 0.96 -0.96 -0.96", "C -0.96 -0.96 0.96", "C -0.96 0.96 -0.96", "C 0.96 0.96 0.96"]}, {"method": "HSE06, with r²SCAN's change to the finer mesh in its energy", "charge": 1, "stable_for_fermi_levels_eV": [0.33, 2.07], "net_spin_μB": 1, "structure": "One O lies on a 4-fold site of C, with 3 C at 1.53 Å. Its largest moments, in μB, are 0.66 on C.", "energy_eV": {"HSE06": -310.444}, "of_which_Kumagai_Oba_correction_eV": 0.308, "nearest_atoms": ["O 0.00 0.00 0.00", "C -0.79 1.04 -0.79", "C -0.79 -0.79 1.04", "C 1.04 -0.79 -0.79", "C 1.22 1.22 1.22"]}, {"method": "HSE06, with r²SCAN's change to the finer mesh in its energy", "charge": 0, "stable_for_fermi_levels_eV": [2.07, 4.11], "net_spin_μB": 0, "structure": "One O lies 0.34 Å from a 4-fold site of C, with 2 C at 1.41 Å. Its largest moments, in μB, are -0.64 on C and 0.64 on C. With opposed moments it may be a broken-symmetry stand-in, in which case the true spin state and the gaps to other spins may differ.", "energy_eV": {"HSE06": -308.371}, "of_which_Kumagai_Oba_correction_eV": 0, "nearest_atoms": ["O 0.00 0.00 0.00", "C -0.88 -0.66 0.88", "C 0.88 -0.66 -0.88", "C 1.05 1.40 1.05", "C -1.05 1.40 -1.05"], "next_state_found": {"method": "HSE06, with r²SCAN's change to the finer mesh in its energy", "higher_by_eV": {"HSE06": 0.03}, "net_spin_μB": 2, "structure": "One O lies 0.34 Å from a 4-fold site of C, with 2 C at 1.41 Å. Its largest moments, in μB, are 0.66 on C, 0.66 on C and 0.22 on O."}}, {"method": "HSE06, with r²SCAN's change to the finer mesh in its energy", "charge": -1, "stable_for_fermi_levels_eV": [4.11, 5.18], "net_spin_μB": 1, "structure": "One O lies 0.43 Å from a 4-fold site of C, with 2 C at 1.38 Å. Its largest moments, in μB, are 0.58 on C, 0.12 on C and 0.10 on O.", "energy_eV": {"HSE06": -304.257}, "of_which_Kumagai_Oba_correction_eV": 0.327, "nearest_atoms": ["O 0.00 0.00 0.00", "C -0.60 0.93 -0.82", "C -0.60 -0.82 0.93", "C 1.48 -0.98 -0.98", "C 1.48 1.10 1.10"]}, {"method": "HSE06, with r²SCAN's change to the finer mesh in its energy", "charge": -2, "stable_for_fermi_levels_eV": [5.18, 5.3], "net_spin_μB": 0, "structure": "One O lies 0.47 Å from a 4-fold site of C, with 2 C at 1.35 Å.", "energy_eV": {"HSE06": -299.076}, "of_which_Kumagai_Oba_correction_eV": 1.241, "nearest_atoms": ["O 0.00 0.00 0.00", "C -0.88 -0.86 -0.56", "C 0.86 0.88 -0.56", "C 1.04 -1.04 1.54", "C -1.06 1.06 1.54"]}], "search": {"charges_tried": [-4, -3, -2, -1, 0, 1, 2, 3, 4], "r2SCAN_relaxations_in_the_small_cell": 402, "r2SCAN_relaxations_in_the_main_cell": 25, "HSE06_relaxations": 11}, "host_crystal": {"lattice": "relaxed in r²SCAN", "primitive_cell_Å": ["0.0000 1.7800 -1.7800", "-1.7800 -1.7800 0.0000", "0.0000 1.7800 1.7800"], "atoms_Å": ["C -1.3350 0.4450 -1.3350", "C -0.4450 1.3350 1.3350"], "static_permittivity_in_r2SCAN_xx_yy_zz": [5.8, 5.8, 5.8], "supercells": {"small": {"atoms": 96, "nearest_image_Å": 8.7}, "main": {"atoms": 216, "nearest_image_Å": 10.7, "matrix": [[-3, 0, 3], [-3, 0, -3], [-3, -6, -3]], "k_point": [0.23, -0.23, -0.25]}, "large": {"atoms": 512, "nearest_image_Å": 14.2}}}, "notes_on_the_results": {"notes_with_values_in_HSE06_unless_they_name_another_method": ["O_C(0) has another spin within 0.1 eV, so its spin is undecided."]}, "run_times": ["search of many r²SCAN relaxations, four at a time, in the small cell, 9 runs (96 atoms): 164 to 663 s each on 16 vCPUs (AMD EPYC).", "r²SCAN relaxation, in the main cell, 26 runs: 29 to 95 s each on 8 vCPUs (AMD EPYC).", "HSE06 band edges, in the primitive cell (2 atoms): 8 s on 32 vCPUs (AMD EPYC).", "r²SCAN band edges, in the primitive cell, 2 runs (2 atoms): 6 to 27 s each on 32 vCPUs (AMD EPYC).", "HSE06 relaxation, in the main cell, 12 runs: 4 to 13 s each on one H100.", "r²SCAN single point, in the main cell on 2×2×2 k-points, 18 runs: 35 to 92 s each on 16 vCPUs (AMD EPYC).", "r²SCAN single point, in the main cell, 6 runs: 20 to 48 s each on 8 vCPUs (AMD EPYC).", "r²SCAN relaxation, in the large cell: 44 s on 32 vCPUs (AMD EPYC).", "r²SCAN relaxation, in the large cell, 5 runs: 5 to 8 s each on one H100."]}